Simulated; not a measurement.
{"formula": "Sc3NiSi3", "space_group": "C2/m", "property": "vacancy", "of": {"defect": "Sc vacancy", "site": ["Sc", "4i", 0.2431, 0, 0.2266], "charge": 0}, "method": {"name": "r²SCAN supercell, relaxed in a fixed cell", "program": "dft", "known_error": "In 25 pure metals the vacancy's energy was 0.3 eV from the measured one on average and up to 1.1 eV off; no alloy or metallic compound was checked, and of magnetic compounds only two oxides, whose O vacancies were 0.3 and 0.9 eV too high."}, "notes": ["It is in a supercell of 70 atoms that repeats every 9.8 Å.", "In the compound the chemical potential of Sc is at most its element's, and wherever it is lower, the vacancy costs less by as much.", "An element's sites are numbered in the order in which the structure lists them."], "structure": {"cell": {"a": 9.789, "b": 3.975, "c": 12.787, "beta": 110.3}, "sites": [["Sc", "4i", 0.0263, 0, 0.3795], ["Sc", "4i", 0.1002, 0, 0.9209], ["Sc", "4i", 0.2431, 0, 0.2266], ["Ni", "4i", 0.2555, 0, 0.5954], ["Si", "4i", 0.3664, 0, 0.4546], ["Si", "4i", 0.382, 0, 0.924], ["Si", "4i", 0.4596, 0, 0.7627]], "relaxed_in": "r²SCAN", "starting_structure": "a calculated one from the Materials Project"}, "values": {"formation_energy_with_its_atom_put_in_its_element_eV": 3.41, "the_same_with_no_atom_moved_eV": 3.6, "element_as": "hcp Sc (space group P6_3/mmc, ferromagnetic in r²SCAN, unlike the real metal; the moments lower that metal by about 40 meV per Sc atom)", "change_of_net_moment_muB": 0.0}, "ground_state": {"method": "r²SCAN", "program": "dft", "energy_above_hull_meV_per_atom": 0, "magnetic_order": "none"}, "notes_on_the_results": {"notes": ["Of the sites that DFT relaxed, the cheapest is Sc3.", "Relaxing moves the nearest atoms: 6 Si by between 0.10 Å inwards and 0.08 Å outwards; 2 Ni by 0.10 Å outwards; 1 Sc by 0.08 Å inwards.", "A learned potential (PET-OMat) gave DFT its first guesses, and found no other low minimum by pushing the atoms around this vacancy. Also relaxed: Sc2, 0.19 eV higher (its largest move is Ni's 0.07 Å); Sc1, 0.30 eV higher (its largest move is Sc's 0.08 Å). That comparison is only on the relaxation's coarser k-points."]}, "run_times": {"this_property": ["The learned potential PET-OMat, relaxations of a supercell with a vacancy (69 atoms, 3 defect positions): 38 s on 16 vCPUs (Intel Xeon).", "r²SCAN relaxation in a fixed cell, 4 runs (18 k-points): from 50 s (69 atoms, 4 steps) to 60 s (69 atoms, 5 steps) on 16 vCPUs (AMD EPYC), summing to 3.6 min.", "r²SCAN single point, 11 runs: from 30 s (69 atoms, 18 k-points) to 3.4 min (69 atoms, 160 k-points) on 16 vCPUs (AMD EPYC), summing to 18 min.", "r²SCAN single point (14 atoms, 90 k-points): 19 s on 4 vCPUs (AMD EPYC).", "Together these used 6.0 vCPU-hours.", "Its runs, timed or not, include those on the perfect crystal, but not any shared ones behind its element's energy."]}}